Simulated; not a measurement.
{"formula": "Sr3LaMn2Ti2O12", "space_group": "R-3m", "property": "altermagnetism and spin splitting", "method": {"name": "r²SCAN+U (U = 1.7 eV on Mn and 1.4 eV on Ti)", "program": "dft", "known_error": "Its classing of a given order agreed with a second analysis for all 137 antiferromagnets in our tests, so it is as sure as the calculated order and structure."}, "notes": ["These values belong to the calculated collinear order, which may well not be the real one, and another order would have others.", "The remaining notes are on the crystal's structure and ground state.", "In our tests on oxides, the gap in r²SCAN with a U missed measured ones by 0.5 eV on average, and was about as often too wide as too narrow.", "r²SCAN+U can choose the wrong magnetic order, or give one to a crystal that really has none."], "caution": "The crystal's structure or ground state is in some doubt; see the notes after the results.", "values": {"is_altermagnet": false, "largest_spin_moment_within_a_sphere_μB": 2.96}, "structure": {"cell": {"a": 5.497, "c": 26.894}, "sites": [["Sr", "3a", 0, 0, 0], ["Sr", "6c", 0, 0, 0.2489], ["La", "3b", 0, 0, 0.5], ["Mn", "6c", 0, 0, 0.1254], ["Ti", "6c", 0, 0, 0.3753], ["O", "9d", 0.5, 0, 0.5], ["O", "9e", 0.5, 0, 0], ["O", "18h", 0.1646, 0.8354, 0.5817]], "relaxed_in": "r²SCAN+U (U = 1.7 eV on Mn and 1.4 eV on Ti)", "starting_structure": "a calculated one from the Alexandria database"}, "ground_state": {"method": "r²SCAN+U", "program": "dft", "energy_above_hull_meV_per_atom": 16, "magnetic_order": "antiferromagnetic"}, "notes_on_the_results": {"notes": ["In the calculated order, spins are opposed in 2/3 of the Mn–Mn pairs at 3.87 Å and in 2/3 at 5.50 Å. The real crystal's pattern can be another.", "It isn't an altermagnet, since a translation takes one spin's atoms to the other's, which makes the two spins' bands the same at every k-point. None of the orders that were searched is one.", "The remaining notes are on the crystal's structure and ground state.", "Another structure of this formula, one from the Materials Project in space group P1, lies 5 meV per atom below the crystal.", "In its magnetic order, a distortion strains the crystal by up to 1.5% and shifts atoms by up to 0.10 Å, which is averaged out in the structure that is given."]}}